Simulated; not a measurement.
{"formula": "Ca3N2", "space_group": "R-3c", "property": "point defect", "of": {"defect": "C on N's site"}, "method": {"name": "HSE06 supercell at one k-point, with the atoms held where r²SCAN left them after a search in PBEsol, and corrected for its size", "program": "VASP 6.6.1, with our DFT code for the band gap and the permittivities, and pydefect 0.10.1 for the correction"}, "notes": ["Charges from +3 to −1 were calculated, in a supercell of 60 atoms whose images lie 10.9 Å apart. There, at one mean-value k-point, away from Γ, VASP relaxed 20 defect structures with PBEsol, and then, with r²SCAN, the best at each charge that the defect held. A relaxation stops, often at its first step in the second functional, once it is predicted to gain under 4 meV more in the first or 8 meV in the second, and that gain is counted. One that runs out of steps may have up to 50 meV left. The size correction (after Kumagai and Oba) uses a static permittivity of 13 to 20 by axis.", "Each charge's spin was chosen at a k-point that splits degenerate levels, and in PBEsol unless another came close there, so a higher one may be the true one. Only the nearest neighbours are listed, so longer bonds may be left out.", "The remaining notes are on the crystal's structure and ground state.", "A real form can lie above another if it is made at high pressure or temperature. DFT can also misrank two forms, as r²SCAN puts rutile above anatase, and hcp Co above bcc.", "The gap in r²SCAN is typically 20 to 30% too narrow, by our tests."], "caution": "Some of these results are doubtful; see the notes after them.", "structure": {"cell": {"a": 6.162, "c": 16.507}, "sites": [["Ca", "18e", 0.2991, 0, 0.25], ["N", "12c", 0, 0, 0.1461]], "relaxed_in": "r²SCAN", "starting_structure": "a calculated one from the Materials Project"}, "values": {"host_band_gap_eV": 1.72, "stable_charges": [3, 2, 1, 0, -1], "transition_levels": [{"charges": "+3/+2", "above_valence_band_eV": 0.68, "below_conduction_band_eV": 1.04}, {"charges": "+2/+1", "above_valence_band_eV": 1.13, "below_conduction_band_eV": 0.58}, {"charges": "+1/0", "above_valence_band_eV": 1.45, "below_conduction_band_eV": 0.26}, {"charges": "0/-1", "above_valence_band_eV": 1.45, "below_conduction_band_eV": 0.26}]}, "ground_state": {"method": "r²SCAN", "program": "our DFT code", "energy_above_hull_meV_per_atom": 17, "magnetic_order": "none"}, "notes_on_the_results": {"notes": ["VASP then ran HSE06 on five of the defect's structures and on the perfect cell, with the atoms held. Those are the states that were stable in r²SCAN or might become so, and the hybrid hasn't tested any other charge. The valence-band top is the perfect cell's highest level, moved by r²SCAN's step from its k-point to the true top, and the gap of 1.7 eV is HSE06's by our DFT code.", "As the Fermi level rises through the gap, the defect's charge goes from +3 to +2, then +1, then 0, then −1. (+3/+2) lies 0.68 eV above the valence-band top and 1.04 eV below the conduction-band bottom. (+2/+1) lies 1.13 eV above the valence-band top and 0.58 eV below the conduction-band bottom. (+1/0) lies 1.45 eV above the valence-band top and 0.26 eV below the conduction-band bottom. (0/−1) lies 1.45 eV above the valence-band top and 0.26 eV below the conduction-band bottom.", "Counting from the valence-band top, the study from r²SCAN's energies, in the same gap, has (+3/+2) at 0.76 eV; (+2/0) at 1.14 eV; (0/−1) at 1.48 eV.", "At a charge of −1, it has 6 Ca at 2.45 to 2.59 Å, where N had 6 Ca at 2.40 to 2.52 Å. At a charge of 0, with one unpaired electron and 66% of the atoms' spin on one C, it has 6 Ca at 2.42 to 2.67 Å, where N had 6 Ca at 2.40 to 2.52 Å. At a charge of +1, with two unpaired electrons and 63% of the atoms' spin on one C and one N, it has 1 N at 1.29 Å and 4 Ca at 2.31 to 2.69 Å, where N had 6 Ca at 2.40 to 2.52 Å (of which 2 Ca are now 2.61 to 3.51 Å away), and lies 0.6 Å off the site, and one N atom has moved 3.1 Å towards the defect's site. At a charge of +2, with one unpaired electron and 65% of the atoms' spin on one C and one N, it has 1 N at 1.25 Å and 2 Ca at 2.35 to 2.60 Å, where N had 6 Ca at 2.40 to 2.52 Å (of which 4 Ca are now 2.65 to 3.54 Å away), and lies 0.6 Å off the site, and one N atom has moved 3.1 Å towards the defect's site. At a charge of +3, it has 1 N at 1.22 Å and 1 Ca at 2.41 Å, where N had 6 Ca at 2.40 to 2.52 Å (of which 5 Ca are now 2.66 to 3.57 Å away), and lies 0.6 Å off the site, and one N atom has moved 3.1 Å towards the defect's site.", "At a charge of +3, HSE06 leaves a force of 2.2 eV/Å, net of any in the perfect cell, on an atom, so that state might gain up to some tenths of an eV by relaxing.", "The charge 0 is stable by only 0.01 eV, which is within this method's error, so it may not be stable at all.", "The remaining notes are on the crystal's structure and ground state.", "The crystal lies 17 meV per atom above another structure of this formula, one from the Materials Project in space group Ia-3."], "on_the_method": {"known_error": "Only two deep acceptors' levels were checked, which were 0.06 and 0.13 eV deeper than measured."}}, "run_times": {"this_property": ["Our DFT code, r²SCAN single point (10 atoms, 4×4×4 k-mesh): 5 s on 4 vCPUs (Intel Xeon 6975P-C).", "Our DFT code, HSE06 single point with band energies (10 atoms, 108 k-points, bands at 1 k-point): 48 s on 16 vCPUs (Intel Xeon).", "Our DFT code, r²SCAN single point with band energies (10 atoms, 100 k-points, bands at 4 k-points): 6 s on 4 vCPUs (Intel Xeon).", "Our DFT code, r²SCAN DFPT Γ-point phonons, permittivity and Born charges with their ground state (10 atoms, 5×5×5 k-mesh, further k-points of its own for the field's response): 27 s on 16 vCPUs (AMD EPYC).", "pydefect, finite-size charge corrections, 25 runs: 1 to 4 s each on 4 vCPUs, summing to 61 s.", "Its runs, timed or not, include those on the perfect crystal, and the semilocal search for the defect's structures."]}}